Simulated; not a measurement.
{"formula": "Sr2CuO2(CO3)", "space_group": "I4/m", "property": "band gap", "method": {"name": "HSE06, without phonons or spin–orbit coupling", "program": "dft", "known_error": "In our tests on nine magnetic oxides of copper, HSE06's gap was always wider than the measured one, by 1.4 eV on average."}, "notes": ["Excitations within a partly filled d shell can absorb light far below this gap.", "Coordinates of k are in the reciprocal axes of the conventional cell.", "The remaining notes are on the crystal's structure and ground state.", "r²SCAN can choose the wrong magnetic order, or give one to a crystal that really has none."], "structure": {"cell": {"a": 7.788, "c": 15.052}, "sites": [["Sr", "4e", 0, 0, 0.1285], ["Sr", "4e", 0, 0, 0.3518], ["Sr", "8g", 0, 0.5, 0.1357], ["Cu", "8f", 0.25, 0.25, 0.25], ["C", "8h", 0.2448, 0.2641, 0], ["O", "8h", 0.0784, 0.2659, 0], ["O", "16i", 0.0001, 0.2499, 0.2397], ["O", "16i", 0.1744, 0.2368, 0.4258]], "relaxed_in": "r²SCAN", "starting_structure": "a calculated one from the Alexandria database"}, "values": {"band_gap_eV": 2.76, "gap_type": "indirect", "valence_top_at": "zone-boundary point k = (0.5, 0.5, 0)", "conduction_bottom_at": "zone-boundary point k = (0, 0, 1)", "least_direct_gap_eV": 3.4, "least_direct_gap_at": "zone-boundary point k = (0, 0, 1)", "sizes_of_the_largest_moments_within_atomic_spheres_μB": {"Cu": 0.67}}, "ground_state": {"method": "r²SCAN", "program": "dft", "energy_above_hull_meV_per_atom": 23, "band_gap_eV": 0.54, "magnetic_order": "antiferromagnetic"}, "run_times": {"this_property": ["HSE06 single point with band energies (36 atoms, 16 k-points, bands at 1 k-point, spin-polarised): 44 s on 16 vCPUs (AMD EPYC)."]}}